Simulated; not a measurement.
{"formula": "ZrSnS4", "space_group": "C2/m", "property": "large polarons", "method": {"name": "r²SCAN+rVV10, by Fröhlich's model and Feynman's solution of it, from the band masses, the Born charges and the vibrations at Γ, with the response to a field in r²SCAN", "program": "dft", "known_error": "In our tests on six simple semiconductors and halides, the electrons' coupling lay within 20% of the value that follows from measurements in five (listed by Devreese, arXiv:cond-mat/0004497) and was half of it in CuCl (whose measured phonon we took from memory), and holes, edges of d or f bands and compounds of Pb, Bi or Po weren't tested."}, "notes": ["Spin–orbit coupling is left out. Where an edge is made of the levels of Sn, other than s levels, it can change that carrier's mass severalfold, and the other values change with the mass.", "Masses are in electron masses, at the polar phonons' energy from each band edge, and α is the Fröhlich coupling. The model leaves out short-range forces, which can trap a carrier whatever its α.", "Here k is in the reciprocal vectors of the cell that is given."], "caution": "Some of these results are doubtful; see the notes after them.", "structure": {"cell": {"a": 13.367, "b": 3.657, "c": 6.417, "beta": 117.48}, "sites": [["Zr", "2a", 0, 0, 0], ["Sn", "2d", 0, 0.5, 0.5], ["S", "4i", 0.123, 0, 0.4576], ["S", "4i", 0.3773, 0, 0.0445]], "relaxed_in": "r²SCAN+rVV10", "starting_structure": "a calculated one from the Alexandria database"}, "values": {"electron_frohlich_coupling": 1.34, "electron_polaron_binding_meV": 43, "electron_polaron_mass_m_e": 0.61, "hole_frohlich_coupling": 2.29, "hole_polaron_binding_meV": 80, "hole_polaron_mass_m_e": 2.0, "mean_longitudinal_polar_phonon_meV": 32}, "ground_state": {"method": "r²SCAN+rVV10", "program": "dft", "energy_above_hull_meV_per_atom": 67, "magnetic_order": "none"}, "notes_on_the_results": {"notes": ["ε∞ is 7.96 and ε₀ is 30.7, and 1/ε∞ − 1/ε₀, as a mean over directions, is 0.0879. The longitudinal polar modes that screen most lie between 25 and 43 meV.", "Electrons, at a point near k = (1, 0.47, −0.5): the conductivity mass is 0.46, and α uses ⟨√m⟩² = 0.52. Summed over the polar modes, α is 1.34, and with a mean phonon of 31 meV the length √(ħ/2mω) is 15.3 Å. The polaron is bound by 42.7 meV, and its mass is 0.61. With the band's anisotropy, the coupling adds to the polaron's mass, to first order, as α = 1.57 would in a round band. By direction and band, the masses run from about 0.25 to 1.8 or more, so one mass stands for them only roughly.", "Holes, at Γ: the conductivity mass is 0.83, and α uses ⟨√m⟩² = 1.7. Summed over the polar modes, α is 2.29, and with a mean phonon of 34 meV the length √(ħ/2mω) is 8.2 Å. The polaron is bound by 80.4 meV, and its mass is 2.0. With the band's anisotropy, the coupling adds to the polaron's mass, to first order, as α = 4.21 would in a round band. By direction and band, the masses run from about 0.23 to 9.8 or more, so one mass stands for them only roughly.", "Each band within 0.12 eV of an edge is calculated out to 0.4 Å⁻¹ from it, and interpolated smoothly between the calculated directions. The conductivity mass is from the carriers' mean squared speed in those bands, by Boltzmann's weights. Their kT is set to two fifths of the phonons' energy, so that a parabolic band's current would be carried at that energy.", "For the coupling and the range of masses, a band is taken as a parabola in each direction, which understates α and the polaron's mass where it flattens further out. Where it doesn't reach the phonons' energy, the parabola is fitted where it comes nearest to that, and is rough. In the coupling, a split-off band counts by its Boltzmann factor at 300 K, or is left out if it's over 0.04 eV away and flat in some direction. A polaron's mass is the conductivity mass times the factor that Feynman's whole solution gives for the ellipsoid that best fits its band.", "With so narrow a calculated gap, ε∞ and a light band's mass can be far off, and the polarons' values with them.", "The remaining notes are on the crystal's structure and ground state.", "In r²SCAN+rVV10, a gap as narrow as this crystal's is often half the real one, or less."]}, "run_times": {"this_property": ["r²SCAN+rVV10 finite-difference Γ-point phonons with their ground state (6 atoms, 200 k-points): 56 s on 16 vCPUs (Intel Xeon).", "r²SCAN DFPT permittivity and Born charges with their ground state (6 atoms, 200 k-points, further k-points of its own for the field's response): 46 s on 16 vCPUs (Intel Xeon).", "r²SCAN+rVV10 single point with band energies (6 atoms, 200 k-points, bands at 196 k-points): 7 s on 16 vCPUs (Intel Xeon).", "r²SCAN+rVV10 single point with band energies, 3 runs (6 atoms, 200 k-points): from 17 s (bands at 10 k-points) to 19 s (bands at 105 k-points) on 4 vCPUs (Intel Xeon), summing to 54 s.", "r²SCAN+rVV10 single point with band energies, 5 runs (6 atoms, 200 k-points): from 14 s to 23 s (both of those: bands at 10 k-points) on 4 vCPUs (Intel Xeon), summing to 82 s.", "Together these used 38 vCPU-minutes."]}}